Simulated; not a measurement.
{"formula": "MgNH", "space_group": "P6/m", "property": "point defect", "of": {"defect": "N vacancy", "site": ["N", "6j", 0.1376, 0.632, 0]}, "method": {"name": "HSE06 supercell at one k-point, with the atoms held where r²SCAN left them after a search in PBEsol, and corrected for its size", "program": "VASP 6.6.1, with our DFT code for the band gap and the permittivities, and pydefect 0.10.1 for the correction", "known_error": "Seven anion vacancies' levels were 0.5 eV from measured ones on average."}, "notes": ["Charges from +3 to +1 were calculated, in a supercell of 108 atoms whose images lie 11.0 Å apart. There, at one mean-value k-point, away from Γ, VASP relaxed five defect structures with PBEsol, and then, with r²SCAN, the best at each charge that the defect held. A relaxation stops, often at its first step in the second functional, once it is predicted to gain under 4 meV more in the first or 8 meV in the second, and that gain is counted. One that runs out of steps may have up to 50 meV left. The size correction (after Kumagai and Oba) uses a static permittivity of 5.3 to 7.4 by axis. Of two sites it is on the one that is lowest at a charge of +3, by 0.31 eV in PBEsol. Its other charges were started only there, and on another site its levels may differ.", "VASP then ran HSE06 on one of the defect's structures and on the perfect cell, with the atoms held. Those are the states that were stable in r²SCAN or might become so, and the hybrid hasn't tested any other charge. The valence-band top is the perfect cell's highest level, moved by r²SCAN's step from its k-point to the true top, and the gap of 3.5 eV is HSE06's by our DFT code.", "The remaining notes are on the crystal's structure and ground state.", "A real form can lie above another if it is made at high pressure or temperature. DFT can also misrank two forms, as r²SCAN puts rutile above anatase, and hcp Co above bcc.", "The gap in r²SCAN is typically 20 to 30% too narrow, by our tests."], "caution": "Some of these results are doubtful; see the notes after them.", "values": {"host_band_gap_eV": 3.51, "stable_charges": [1, 0], "further_charges_may_be_stable": true, "transition_levels": [{"charges": "+1/0", "above_valence_band_eV": 3.39, "below_conduction_band_eV": 0.12, "kind": "shallow donor"}]}, "structure": {"cell": {"a": 11.551, "c": 3.683}, "sites": [["Mg", "6j", 0.0709, 0.4269, 0], ["Mg", "6k", 0.1342, 0.7181, 0.5], ["N", "6j", 0.1376, 0.632, 0], ["N", "6k", 0.0756, 0.3459, 0.5], ["H", "6j", 0.2377, 0.6649, 0], ["H", "6k", 0.0571, 0.2493, 0.5]], "relaxed_in": "r²SCAN", "starting_structure": "a measured one from the Crystallography Open Database"}, "ground_state": {"method": "r²SCAN", "program": "our DFT code", "energy_above_hull_meV_per_atom": 6, "magnetic_order": "none"}, "notes_on_the_results": {"notes": ["As the Fermi level rises through the gap, the defect's charge goes from +1 to 0. (+1/0) is shallow: no supercell had that charge, and a hydrogen-like model with a calculated band mass of 0.39 free-electron masses binds it by roughly 0.12 eV. No negative state was found to be stable in the gap.", "Counting from the valence-band top, the study from r²SCAN's energies, in the same gap, has (+1/0) shallow, about 0.12 eV from the conduction-band bottom by a hydrogen-like model.", "At a charge of +1, one H atom nearby moves 1.0 Å, into the empty site, and then has 3 Mg at 2.07 to 2.18 Å.", "No run was made at a charge of 0, so a deeper state there isn't ruled out. No run was made at a negative charge, since the search stops where PBEsol shows no level of the defect's own for more electrons, so such a state isn't ruled out.", "At a charge of +1 it has in effect become H on N's site beside a vacancy of H. No barrier to that change was calculated, so a plain vacancy may persist, with other levels. Only the nearest neighbours are listed, so longer bonds may be left out.", "A shallow level's depth isn't the hybrid's own, since the model takes its mass and permittivity from the study in r²SCAN. HSE06 often makes so wide a gap too narrow, by a few tenths of an eV or, in the widest, by over 2 eV, so levels may lie further from one edge or both than is given, and one just inside the true gap may be missed.", "The remaining notes are on the crystal's structure and ground state.", "The crystal lies 6 meV per atom above another structure of this formula, one from our own calculations in space group Pnma."]}, "run_times": {"this_property": ["Our DFT code, r²SCAN single point (36 atoms, 24 k-points): 11 s on 4 vCPUs (Intel Xeon).", "Our DFT code, HSE06 single point with band energies (36 atoms, 24 k-points, bands at 4 k-points): 2.4 min on 16 vCPUs (Intel Xeon).", "Our DFT code, r²SCAN single point with band energies (36 atoms, 72 k-points, bands at 4 k-points): 7 s on 16 vCPUs (AMD EPYC).", "Our DFT code, r²SCAN DFPT Γ-point phonons, permittivity and Born charges with their ground state (36 atoms, 72 k-points, further k-points of its own for the field's response): 1.7 min on 16 vCPUs (AMD EPYC).", "pydefect, finite-size charge corrections, 7 runs: 2 to 3 s each on 4 vCPUs (AMD EPYC), summing to 16 s.", "Its runs, timed or not, include those on the perfect crystal, and the semilocal search for the defect's structures."]}}